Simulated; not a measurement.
{"formula": "Sc3ZnN", "space_group": "Pm-3m", "property": "relaxed structure and formation energy", "method": {"name": "r²SCAN", "program": "dft", "known_error": "On compounds other than oxides and halides in our tests, it missed measured formation enthalpies by 0.06 eV per atom and volumes by 1.6% on average. Its competing phases and elements may have used one too. Put on one zero, their energies agreed within 0.13 meV per atom in nine of ten, but about one magnetic run in fifty ended in another state."}, "notes": ["A learned potential took the relaxation's first steps, and DFT finished it. No distortion of lower symmetry was looked for, except any that an order of spins or orbitals brings, so the crystal may be unstable against one.", "The hull is built from a list of measured and predicted phases of these elements, in the same method. Most of those were relaxed by a learned potential and then loosely by DFT, which in a few left the potential's cell as it was.", "In our tests the cohesive energies of 22 transition metals missed by 0.4 eV per atom on average, and a compound carries its elements' errors in proportion.", "The formation energy is relative to hcp Sc (ferromagnetic in r²SCAN, unlike the real metal; the moments lower it by about 40 meV per atom), hcp Zn and N₂ molecules."], "caution": "Some of these results are doubtful; see the notes after them.", "structure": {"cell": {"a": 4.387}, "sites": [["Sc", "3c", 0, 0.5, 0.5], ["Zn", "1a", 0, 0, 0], ["N", "1b", 0.5, 0.5, 0.5]], "relaxed_in": "r²SCAN", "before_relaxation": {"source": "a calculated one, made by putting other elements into a structure from the Materials Project or the Crystallography Open Database and relaxing it with the learned potential PET-OMat", "space_group": "Pm-3m", "cell": {"a": 4.408}, "sites": [["Sc", "3c", 0, 0.5, 0.5], ["Zn", "1a", 0, 0, 0], ["N", "1b", 0.5, 0.5, 0.5]]}}, "values": {"formation_energy_eV_per_atom": -1.098, "energy_above_hull_meV_per_atom": 11, "cohesive_energy_eV_per_atom": 4.77, "band_gap_eV": 0.0, "states_at_fermi_level_per_eV_per_atom": 0.23, "unenhanced_sommerfeld_coefficient_mJ_per_K2_per_mol_of_atoms": 0.55, "density_g_per_cm3": 4.21, "volume_Å3_per_atom": 16.88, "magnetic_order": "none", "dimensions_of_bonding": 3, "is_polar": false, "nearest_neighbours_Å": {"Sc–N": 2.19, "Sc–Zn": 3.1}, "neighbours": {"Sc": "2 N at 2.19 Å (180° apart), 8 Sc at 3.10 Å and 4 Zn at 3.10 Å", "Zn": "12 Sc at 3.10 Å [cuboctahedron]", "N": "6 Sc at 2.19 Å [NSc₆ octahedron]"}, "lowest_mixture_of_other_formulas": [{"formula": "Sc2Zn", "space_group": "Pnma", "share_of_atoms": 0.48, "formation_energy_eV_per_atom": -0.295, "structure_is_from": "OQMD"}, {"formula": "Sc6N5", "space_group": "C2/m", "share_of_atoms": 0.44, "formation_energy_eV_per_atom": -2.002, "structure_is_from": "Alexandria"}, {"formula": "ScZn", "space_group": "Pm-3m", "share_of_atoms": 0.08, "formation_energy_eV_per_atom": -0.407, "structure_is_from": "the Materials Project"}], "energy_above_that_mixture_meV_per_atom": -43}, "notes_on_the_results": {"notes": ["The states at the Fermi level are averaged over about 0.1 eV. Its bands overlap so little that this average may be what gives it most of them, so they and the Sommerfeld coefficient are only rough.", "The crystal lies 11 meV per atom above another structure of this formula, one from OQMD in space group R-3c. That structure has a formation energy of −1.109 eV per atom and 16.7 Å³ per atom, and is listed with 10 atoms in its primitive cell. On its own mesh of k-points, that structure's gap is zero in r²SCAN.", "No lower state came from starting with parallel spins.", "Any gap is under 0.05 eV, as the valence and conduction bands touch or nearly do."]}, "run_times": {"relaxation_and_ground_state": ["r²SCAN single point, 5 runs (5 atoms): from 4 s (11×11×11 k-mesh) to 7 s (500 k-points, spin-polarised, light settings) on 4 vCPUs (AMD EPYC), summing to 27 s.", "r²SCAN relaxation (5 atoms, 500 k-points, 4 steps): 7 s on 4 vCPUs (Intel Xeon).", "r²SCAN single point with band energies, 3 runs (5 atoms, 9×9×9 k-mesh): from 4 s (bands at 8 k-points) to 6 s (bands at 339 k-points) on 4 vCPUs (AMD EPYC), summing to 16 s.", "Together these used 3.3 vCPU-minutes."]}}